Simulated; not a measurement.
{"formula": "ScZr3Sn2", "space_group": "P-4m2", "property": "relaxed structure and formation energy", "method": {"name": "r²SCAN", "program": "dft", "known_error": "On alloys and other crystals with few anions or none in our tests, it missed measured formation enthalpies by 0.05 eV per atom and volumes by 1.5% on average. Its competing phases and elements may have used any of our builds. Put on one zero, their energies agreed within 0.13 meV per atom in nine of ten, but about one magnetic run in fifty ended in another state."}, "notes": ["A learned potential took the relaxation's first steps, and DFT finished it. No distortion of lower symmetry was looked for, except any that an order of spins or orbitals brings, so the crystal may be unstable against one.", "The values with spin–orbit coupling rest on a further run, with no atom moved and the spins started along c. All the others leave it out.", "The hull is built from a list of measured and predicted phases of these elements, in the same method. Most of those were relaxed by a learned potential and then loosely by DFT, which in a few left the potential's cell as it was.", "In our tests the cohesive energies of 22 transition metals missed by 0.4 eV per atom on average, and a compound carries its elements' errors in proportion.", "The states at the Fermi level are averaged over about 0.1 eV.", "A label such as Zr1 counts that element's sites, in the structure's order.", "The formation energy is relative to hcp Sc (ferromagnetic in r²SCAN, unlike the real metal; the moments lower that metal by about 40 meV per Sc atom), ω-Zr (lower in r²SCAN than its usual form) and grey Sn.", "Our list of phases has no other structure of this formula, so none was compared.", "r²SCAN puts grey tin, the reference for Sn, about 0.1 eV per atom too far below white tin, the metal (against the real difference in Mehl et al., arXiv:2010.07168). So a metal's formation energy can be about 0.1 eV too high for each Sn atom, as our fit to measured intermetallics also finds, with a wide scatter. That changes its energy above the hull only where elemental Sn is a competing phase.", "r²SCAN can give a metal moments that are too large, or that the real one lacks, and can choose the wrong order."], "structure": {"cell": {"a": 4.175, "c": 7.967}, "sites": [["Sc", "1a", 0, 0, 0], ["Zr", "1b", 0.5, 0.5, 0], ["Zr", "2g", 0, 0.5, 0.3517], ["Sn", "2g", 0, 0.5, 0.7229]], "relaxed_in": "r²SCAN", "before_relaxation": {"source": "a calculated one from the Alexandria database", "space_group": "P-4m2", "cell": {"a": 4.182, "c": 7.955}, "sites": [["Sc", "1a", 0, 0, 0], ["Zr", "1b", 0.5, 0.5, 0], ["Zr", "2g", 0, 0.5, 0.3494], ["Sn", "2g", 0, 0.5, 0.7221]]}}, "values": {"formation_energy_eV_per_atom": -0.526, "energy_above_hull_meV_per_atom": 69, "cohesive_energy_eV_per_atom": 5.13, "band_gap_eV": 0.0, "states_at_fermi_level_per_eV_per_atom": 0.5, "unenhanced_sommerfeld_coefficient_mJ_per_K2_per_mol_of_atoms": 1.19, "density_g_per_cm3": 6.65, "volume_Å3_per_atom": 23.15, "magnetic_order": "antiferromagnetic", "kind_of_order_is_decided_in_this_method": true, "net_moment_μB_per_formula_unit": 0.0, "formation_energy_with_spin_orbit_eV_per_atom": -0.528, "band_gap_with_spin_orbit_eV": 0.0, "states_at_fermi_level_with_spin_orbit_per_eV_per_atom": 0.5, "dimensions_of_bonding": 3, "is_polar": false, "nearest_neighbours_Å": {"Sc–Zr": 2.95, "Zr–Sn": 2.96}, "neighbours": {"Sc": "8 Zr (4 at 2.95 and 4 at 3.49 Å) and 4 Sn at 3.04 Å [distorted cuboctahedron]", "Zr1": "4 Sc at 2.95 Å, 4 Sn at 3.04 Å and 4 Zr at 3.49 Å [distorted cuboctahedron]", "Zr2": "5 Sn (1 at 2.96 and 4 at 3.01 Å), 2 Sc at 3.49 Å and 6 Zr (2 at 3.49 and 4 at 3.78 Å)", "Sn": "7 Zr (1 at 2.96, 4 at 3.01 and 2 at 3.04 Å) and 2 Sc at 3.04 Å"}, "lowest_mixture_of_other_formulas": [{"formula": "Zr5Sn3", "space_group": "P6_3/mcm", "share_of_atoms": 0.622, "formation_energy_eV_per_atom": -0.633, "structure_is_from": "the Materials Project"}, {"formula": "Sc5Sn3", "space_group": "P6_3/mcm", "share_of_atoms": 0.267, "formation_energy_eV_per_atom": -0.753, "structure_is_from": "the Materials Project"}, {"formula": "Zr", "share_of_atoms": 0.111}], "energy_above_that_mixture_meV_per_atom": 69}, "run_times": {"relaxation_and_ground_state": ["The learned potential PET-MAD, first guess at the structure, which DFT may not use (6 atoms): 13 s on 4 vCPUs (AMD EPYC).", "r²SCAN single point, 11 runs: from 16 s (6 atoms, 384 k-points, light settings) to 87 s (12 atoms, 196 k-points, spin-polarised, light settings) on 4 vCPUs (Intel Xeon), summing to 7.5 min.", "r²SCAN single point, 9 runs (spin-polarised): from 22 s (12 atoms, 192 k-points, light settings) to 1.8 min (24 atoms, 144 k-points, light settings) on 16 vCPUs (Intel Xeon), summing to 7.3 min.", "r²SCAN relaxation (6 atoms, 294 k-points, spin-polarised, 4 steps): 16 s on 16 vCPUs (Intel Xeon).", "r²SCAN single point (6 atoms, 384 k-points, spin-polarised, light settings): 79 s on 4 vCPUs (Intel Xeon).", "r²SCAN single point with band energies (12 atoms, 392 k-points, bands at 99 k-points, spin-polarised): 63 s on 16 vCPUs (Intel Xeon).", "r²SCAN single point with density of states (12 atoms, 75 k-points, 600-point k-mesh for the density of states, spin-polarised): 37 s on 16 vCPUs (Intel Xeon).", "r²SCAN+SOC single point with density of states (12 atoms, 75 k-points, 600-point k-mesh for the density of states): 34 s on 16 vCPUs (Intel Xeon).", "Together these used 3.2 vCPU-hours."]}}